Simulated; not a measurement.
{"material": "amorphous P₀.₆Mg₀.₄O₁.₉ on 4H-SiC", "family": "amorphous insulators on GaN and silicon carbide", "design": {"channel": "4H-SiC", "host": "P", "guest": "Mg", "share": 0.4, "nitrogen": 0}, "what": "one periodic stack of amorphous P₀.₆Mg₀.₄O₁.₉ and 4H-SiC(0001), with two interfaces", "formula": "Mg15C120H24O82P22Si120", "method": "Quenched from the melt with the learned potential PET-MAD, and partly relaxed in r²SCAN with the channel's inner planes held. The barriers use this stack's line-up, HSE06 edges for the channel, and dielectric-dependent PBE0 edges for the vibrating glass. The channel is two mirrored halves, whose backs are capped with hydrogen and face each other across a gap.", "check_against_measurements": {"summary": "Barriers for holes were compared with 18 photoemission values from three groups, mostly of simple oxides on GaN. A change of insulator within one group's values was 0.63 eV off, against 1.03 eV for predicting no change, but among the metal oxides alone it was hardly better than predicting no change. Barriers for electrons failed the same check (1.6 eV off, no better than no change), and oxynitrides, the interface's own dipole and the other properties are unchecked.", "properties": {"barrier for holes": {"bar": "missed, with an error in a change of 0.63 eV, where 0.5 was allowed and predicting no change gives 1.03", "least_change_taken_as_resolved": "0.65 eV"}}, "failed": {"barrier for electrons": "an error in a change of 1.63 eV, against a bar of 0.50 and 1.60 for predicting no change"}}, "known_limit": "Against 12 measured cases on GaN and SiC, ten of this method's conduction edges were within about 0.8 eV, as often high as low. MgO's was about 3 eV too low, and that of an oxide of Al and Ti 1.5 eV too high. So a change in the barrier for electrons between insulators was no better than predicting none.", "caveats": ["By our own rule, a cell is partly crystallised if its cations' strongest Bragg peak is over half a perfect crystal's. Glassy ones have 0.15 to 0.4 of it, and some lie between.", "The hybrid's gaps of these glasses can miss those of real films by about 2 eV either way. Silica's is 9.9 eV against a measured 8.9 (Afanas'ev and Stesmans, 2000), and MgO's barriers on GaN are 2.3 eV for holes and 0.1 for electrons, against a measured 1.2 and 2.8 (Supardan and colleagues, 2019)."], "quench_ps": 13.8, "partly_crystallised": false, "strongest_bragg_peak_of_the_cations": 0.207, "barriers_ev": {"electrons": 2.853, "holes": 3.185}, "r2scan_gap_at_one_k_point_ev": 1.874, "largest_force_left_ev_angstrom": 0.04, "structure_from_learned_potential": {"lattice_angstrom": [[9.228, 5.328, 0.0], [-9.228, 5.328, 0.0], [0.0, 0.0, 47.527]], "sites_fractional": [["Si", 0.0024, 0.4955, 0.5776], ["Si", 0.1647, 0.8341, 0.5754], ["Si", 0.9977, 0.0031, 0.5752], ["Si", 0.1687, 0.3341, 0.5754], ["Si", 0.3321, 0.6685, 0.5738], ["Si", 0.3346, 0.1723, 0.5761], ["Si", 0.4985, 0.4966, 0.5758], ["Si", 0.6587, 0.8305, 0.5756], ["Si", 0.5023, 0.999, 0.5754], ["Si", 0.6704, 0.3333, 0.5786], ["Si", 0.8409, 0.6685, 0.5771], ["Si", 0.8321, 0.1644, 0.5771], ["C", 0.1646, 0.6668, 0.5632], ["C", 0.3338, 0.0021, 0.5649], ["C", 0.1665, 0.1669, 0.5626], ["C", 0.3345, 0.5021, 0.5626], ["C", 0.4977, 0.8329, 0.5611], ["C", 0.5028, 0.3336, 0.5632], ["C", 0.6689, 0.6657, 0.5655], ["C", 0.8285, 0.9957, 0.5634], ["C", 0.666, 0.166, 0.5633], ["C", 0.8371, 0.5013, 0.5642], ["C", 0.0004, 0.8364, 0.563], ["C", 0.0016, 0.3312, 0.5631], ["Si", 0.1657, 0.6663, 0.5233], ["Si", 0.3337, 0.0008, 0.5238], ["Si", 0.1665, 0.1668, 0.5231], ["Si", 0.3333, 0.5002, 0.5231], ["Si", 0.5, 0.8337, 0.5224], ["Si", 0.5009, 0.3332, 0.5236], ["Si", 0.6674, 0.6662, 0.524], ["Si", 0.8321, 0.9994, 0.5236], ["Si", 0.6666, 0.1668, 0.5239], ["Si", 0.8339, 0.5, 0.5242], ["Si", 0.9998, 0.8336, 0.5232], ["Si", 1.0, 0.333, 0.5237], ["C", 0.1667, 0.5, 0.5105], ["C", 0.3333, 0.8333, 0.5105], ["C", 0.1667, 1.0, 0.5105], ["C", 0.3333, 0.3333, 0.5105], ["C", 0.5, 0.6667, 0.5105], ["C", 0.5, 0.1667, 0.5105], ["C", 0.6667, 0.5, 0.5105], ["C", 0.8333, 0.8333, 0.5105], ["C", 0.6667, 1.0, 0.5105], ["C", 0.8333, 0.3333, 0.5105], ["C", 0.0, 0.6667, 0.5105], ["C", 0.0, 0.1667, 0.5105], ["Si", 0.1667, 0.5, 0.4706], ["Si", 0.3333, 0.8333, 0.4706], ["Si", 0.1667, 1.0, 0.4706], ["Si", 0.3333, 0.3333, 0.4706], ["Si", 0.5, 0.6667, 0.4706], ["Si", 0.5, 0.1667, 0.4706], ["Si", 0.6667, 0.5, 0.4706], ["Si", 0.8333, 0.8333, 0.4706], ["Si", 0.6667, 1.0, 0.4706], ["Si", 0.8333, 0.3333, 0.4706], ["Si", 0.0, 0.6667, 0.4706], ["Si", 0.0, 0.1667, 0.4706], ["C", 0.1667, 0.6667, 0.4574], ["C", 0.3333, 0.0, 0.4574], ["C", 0.1667, 0.1667, 0.4574], ["C", 0.3333, 0.5, 0.4574], ["C", 0.5, 0.8333, 0.4574], ["C", 0.5, 0.3333, 0.4574], ["C", 0.6667, 0.6667, 0.4574], ["C", 0.8333, 0.0, 0.4574], ["C", 0.6667, 0.1667, 0.4574], ["C", 0.8333, 0.5, 0.4574], ["C", 0.0, 0.8333, 0.4574], ["C", 0.0, 0.3333, 0.4574], ["Si", 0.1667, 0.6667, 0.4177], ["Si", 0.3333, 0.0, 0.4177], ["Si", 0.1667, 0.1667, 0.4177], ["Si", 0.3333, 0.5, 0.4177], ["Si", 0.5, 0.8333, 0.4177], ["Si", 0.5, 0.3333, 0.4177], ["Si", 0.6667, 0.6667, 0.4177], ["Si", 0.8333, 0.0, 0.4177], ["Si", 0.6667, 0.1667, 0.4177], ["Si", 0.8333, 0.5, 0.4177], ["Si", 0.0, 0.8333, 0.4177], ["Si", 0.0, 0.3333, 0.4177], ["C", 1.0, 0.5, 0.4045], ["C", 0.1667, 0.8333, 0.4045], ["C", 0.0, 0.0, 0.4045], ["C", 0.1667, 0.3333, 0.4045], ["C", 0.3333, 0.6667, 0.4045], ["C", 0.3333, 0.1667, 0.4045], ["C", 0.5, 0.5, 0.4045], ["C", 0.6667, 0.8333, 0.4045], ["C", 0.5, 1.0, 0.4045], ["C", 0.6667, 0.3333, 0.4045], ["C", 0.8333, 0.6667, 0.4045], ["C", 0.8333, 0.1667, 0.4045], ["Si", 1.0, 0.5, 0.3647], ["Si", 0.1667, 0.8333, 0.3647], ["Si", 0.0, 0.0, 0.3647], ["Si", 0.1667, 0.3333, 0.3647], ["Si", 0.3333, 0.6667, 0.3647], ["Si", 0.3333, 0.1667, 0.3647], ["Si", 0.5, 0.5, 0.3647], ["Si", 0.6667, 0.8333, 0.3647], ["Si", 0.5, 1.0, 0.3647], ["Si", 0.6667, 0.3333, 0.3647], ["Si", 0.8333, 0.6667, 0.3647], ["Si", 0.8333, 0.1667, 0.3647], ["C", 0.1667, 0.6667, 0.3514], ["C", 0.3333, 0.0, 0.3514], ["C", 0.1667, 0.1667, 0.3514], ["C", 0.3333, 0.5, 0.3514], ["C", 0.5, 0.8333, 0.3514], ["C", 0.5, 0.3333, 0.3514], ["C", 0.6667, 0.6667, 0.3514], ["C", 0.8333, 0.0, 0.3514], ["C", 0.6667, 0.1667, 0.3514], ["C", 0.8333, 0.5, 0.3514], ["C", 0.0, 0.8333, 0.3514], ["C", 0.0, 0.3333, 0.3514], ["H", 0.1667, 0.6667, 0.3289], ["H", 0.3333, 0.0, 0.3289], ["H", 0.1667, 0.1667, 0.3289], ["H", 0.3333, 0.5, 0.3289], ["H", 0.5, 0.8333, 0.3289], ["H", 0.5, 0.3333, 0.3289], ["H", 0.6667, 0.6667, 0.3289], ["H", 0.8333, 0.0, 0.3289], ["H", 0.6667, 0.1667, 0.3289], ["H", 0.8333, 0.5, 0.3289], ["H", 0.0, 0.8333, 0.3289], ["H", 0.0, 0.3333, 0.3289], ["Si", 0.0029, 0.5046, 0.9984], ["Si", 0.1704, 0.8357, 0.9987], ["Si", 0.0025, 0.0061, 0.0019], ["Si", 0.1676, 0.3355, 0.0032], ["Si", 0.3348, 0.6716, 0.9991], ["Si", 0.3319, 0.1687, 0.001], ["Si", 0.5007, 0.5034, 0.0002], ["Si", 0.671, 0.8354, 0.9992], ["Si", 0.5039, 0.0036, 0.9994], ["Si", 0.6714, 0.3385, 0.9979], ["Si", 0.8368, 0.6695, 0.9976], ["Si", 0.8331, 0.1702, 0.9995], ["C", 0.1681, 0.6694, 0.0129], ["C", 0.335, 0.0029, 0.0124], ["C", 0.1679, 0.1693, 0.0151], ["C", 0.3341, 0.5038, 0.0133], ["C", 0.5031, 0.8354, 0.0128], ["C", 0.5014, 0.3349, 0.0121], ["C", 0.6706, 0.6685, 0.0125], ["C", 0.8354, 0.004, 0.0133], ["C", 0.6679, 0.1713, 0.0129], ["C", 0.8363, 0.5045, 0.0123], ["C", 0.002, 0.8368, 0.0118], ["C", 0.0008, 0.3367, 0.0129], ["Si", 0.1668, 0.6671, 0.0526], ["Si", 0.3338, 0.0003, 0.0526], ["Si", 0.1668, 0.1668, 0.0541], ["Si", 0.3337, 0.5013, 0.0532], ["Si", 0.5005, 0.8336, 0.0525], ["Si", 0.5008, 0.3334, 0.0525], ["Si", 0.6678, 0.667, 0.0525], ["Si", 0.8333, 0.0006, 0.053], ["Si", 0.6668, 0.1677, 0.0525], ["Si", 0.8338, 0.501, 0.0522], ["Si", 0.9999, 0.8331, 0.0525], ["Si", 0.9996, 0.3342, 0.0529], ["C", 0.1667, 0.5, 0.0661], ["C", 0.3333, 0.8333, 0.0661], ["C", 0.1667, 1.0, 0.0661], ["C", 0.3333, 0.3333, 0.0661], ["C", 0.5, 0.6667, 0.0661], ["C", 0.5, 0.1667, 0.0661], ["C", 0.6667, 0.5, 0.0661], ["C", 0.8333, 0.8333, 0.0661], ["C", 0.6667, 1.0, 0.0661], ["C", 0.8333, 0.3333, 0.0661], ["C", 0.0, 0.6667, 0.0661], ["C", 0.0, 0.1667, 0.0661], ["Si", 0.1667, 0.5, 0.106], ["Si", 0.3333, 0.8333, 0.106], ["Si", 0.1667, 1.0, 0.106], ["Si", 0.3333, 0.3333, 0.106], ["Si", 0.5, 0.6667, 0.106], ["Si", 0.5, 0.1667, 0.106], ["Si", 0.6667, 0.5, 0.106], ["Si", 0.8333, 0.8333, 0.106], ["Si", 0.6667, 1.0, 0.106], ["Si", 0.8333, 0.3333, 0.106], ["Si", 0.0, 0.6667, 0.106], ["Si", 0.0, 0.1667, 0.106], ["C", 0.1667, 0.6667, 0.1192], ["C", 0.3333, 0.0, 0.1192], ["C", 0.1667, 0.1667, 0.1192], ["C", 0.3333, 0.5, 0.1192], ["C", 0.5, 0.8333, 0.1192], ["C", 0.5, 0.3333, 0.1192], ["C", 0.6667, 0.6667, 0.1192], ["C", 0.8333, 0.0, 0.1192], ["C", 0.6667, 0.1667, 0.1192], ["C", 0.8333, 0.5, 0.1192], ["C", 0.0, 0.8333, 0.1192], ["C", 0.0, 0.3333, 0.1192], ["Si", 0.1667, 0.6667, 0.1589], ["Si", 0.3333, 0.0, 0.1589], ["Si", 0.1667, 0.1667, 0.1589], ["Si", 0.3333, 0.5, 0.1589], ["Si", 0.5, 0.8333, 0.1589], ["Si", 0.5, 0.3333, 0.1589], ["Si", 0.6667, 0.6667, 0.1589], ["Si", 0.8333, 0.0, 0.1589], ["Si", 0.6667, 0.1667, 0.1589], ["Si", 0.8333, 0.5, 0.1589], ["Si", 0.0, 0.8333, 0.1589], ["Si", 0.0, 0.3333, 0.1589], ["C", 1.0, 0.5, 0.1721], ["C", 0.1667, 0.8333, 0.1721], ["C", 0.0, 0.0, 0.1721], ["C", 0.1667, 0.3333, 0.1721], ["C", 0.3333, 0.6667, 0.1721], ["C", 0.3333, 0.1667, 0.1721], ["C", 0.5, 0.5, 0.1721], ["C", 0.6667, 0.8333, 0.1721], ["C", 0.5, 1.0, 0.1721], ["C", 0.6667, 0.3333, 0.1721], ["C", 0.8333, 0.6667, 0.1721], ["C", 0.8333, 0.1667, 0.1721], ["Si", 1.0, 0.5, 0.2119], ["Si", 0.1667, 0.8333, 0.2119], ["Si", 0.0, 0.0, 0.2119], ["Si", 0.1667, 0.3333, 0.2119], ["Si", 0.3333, 0.6667, 0.2119], ["Si", 0.3333, 0.1667, 0.2119], ["Si", 0.5, 0.5, 0.2119], ["Si", 0.6667, 0.8333, 0.2119], ["Si", 0.5, 1.0, 0.2119], ["Si", 0.6667, 0.3333, 0.2119], ["Si", 0.8333, 0.6667, 0.2119], ["Si", 0.8333, 0.1667, 0.2119], ["C", 0.1667, 0.6667, 0.2252], ["C", 0.3333, 0.0, 0.2252], ["C", 0.1667, 0.1667, 0.2252], ["C", 0.3333, 0.5, 0.2252], ["C", 0.5, 0.8333, 0.2252], ["C", 0.5, 0.3333, 0.2252], ["C", 0.6667, 0.6667, 0.2252], ["C", 0.8333, 0.0, 0.2252], ["C", 0.6667, 0.1667, 0.2252], ["C", 0.8333, 0.5, 0.2252], ["C", 0.0, 0.8333, 0.2252], ["C", 0.0, 0.3333, 0.2252], ["H", 0.1667, 0.6667, 0.2477], ["H", 0.3333, 0.0, 0.2477], ["H", 0.1667, 0.1667, 0.2477], ["H", 0.3333, 0.5, 0.2477], ["H", 0.5, 0.8333, 0.2477], ["H", 0.5, 0.3333, 0.2477], ["H", 0.6667, 0.6667, 0.2477], ["H", 0.8333, 0.0, 0.2477], ["H", 0.6667, 0.1667, 0.2477], ["H", 0.8333, 0.5, 0.2477], ["H", 0.0, 0.8333, 0.2477], ["H", 0.0, 0.3333, 0.2477], ["O", 0.1491, 0.8297, 0.6105], ["O", 0.6711, 0.6155, 0.7638], ["O", 0.1759, 0.8304, 0.9647], ["O", 0.0921, 0.3141, 0.7617], ["O", 0.3296, 0.8524, 0.7479], ["O", 0.9726, 0.1231, 0.8758], ["O", 0.8334, 0.7336, 0.8656], ["O", 0.8255, 0.1724, 0.9655], ["O", 0.0084, 0.6437, 0.859], ["P", 0.4755, 0.2307, 0.9025], ["Mg", 0.9833, 0.9398, 0.8684], ["O", 0.0031, 0.019, 0.6097], ["O", 0.8151, 0.5975, 0.8198], ["O", 0.8742, 0.2354, 0.9108], ["O", 0.2943, 0.5264, 0.7219], ["Mg", 0.3503, 0.8446, 0.943], ["O", 0.2955, 0.1657, 0.9658], ["P", 0.5461, 0.6427, 0.8974], ["P", 0.3363, 0.3392, 0.6246], ["O", 0.5057, 0.9968, 0.9654], ["O", 0.1584, 0.5271, 0.6782], ["O", 0.0309, 0.6635, 0.6513], ["Mg", 0.0908, 0.3071, 0.8548], ["P", 0.3827, 0.9532, 0.7727], ["Mg", 0.6383, 0.4938, 0.9437], ["O", 0.1516, 0.569, 0.7705], ["O", 0.8535, 0.0527, 0.6971], ["O", 0.8036, 0.0793, 0.8071], ["O", 0.28, 0.2703, 0.7793], ["P", 0.8812, 0.0084, 0.7295], ["O", 0.6693, 0.6712, 0.9171], ["Mg", 0.3301, 0.9671, 0.8372], ["O", 0.1196, 0.3131, 0.8143], ["O", 0.7915, 0.8991, 0.6463], ["P", 0.016, 0.7608, 0.6315], ["O", 0.6842, 0.3552, 0.9636], ["O", 0.1738, 0.3172, 0.9673], ["O", 0.2006, 0.3409, 0.61], ["P", 0.0344, 0.4297, 0.7595], ["O", 0.0999, 0.2885, 0.6979], ["O", 0.0244, 0.082, 0.786], ["O", 0.0236, 0.0359, 0.9657], ["P", 0.1582, 0.4582, 0.7053], ["O", 0.3318, 0.2003, 0.6107], ["O", 0.1619, 0.1962, 0.9229], ["P", 0.8498, 0.6216, 0.8502], ["O", 0.4718, 0.4737, 0.6102], ["O", 0.9383, 0.5226, 0.9093], ["O", 0.6022, 0.2101, 0.9039], ["P", 0.4349, 0.3964, 0.8575], ["O", 0.6077, 0.8097, 0.6093], ["Mg", 0.6729, 0.9996, 0.9458], ["O", 0.6923, 0.8476, 0.9654], ["O", 0.3311, 0.6686, 0.9646], ["P", 0.6811, 0.7593, 0.761], ["O", 0.5476, 0.5353, 0.875], ["P", 0.3733, 0.1933, 0.789], ["P", 0.8778, 0.9929, 0.8046], ["Mg", 0.168, 0.5959, 0.6414], ["O", 0.0281, 0.032, 0.7295], ["O", 0.5441, 0.0545, 0.7728], ["O", 0.5218, 0.9102, 0.9142], ["O", 0.8252, 0.0859, 0.7471], ["P", 0.9447, 0.9785, 0.6405], ["O", 0.3293, 0.0769, 0.9093], ["P", 0.1639, 0.1744, 0.9532], ["O", 0.0164, 0.4876, 0.6113], ["O", 0.9992, 0.5034, 0.9641], ["O", 0.4523, 0.9181, 0.8625], ["O", 0.4548, 0.8054, 0.6539], ["Mg", 0.7427, 0.1545, 0.775], ["O", 0.3355, 0.3458, 0.655], ["Mg", 0.8387, 0.8394, 0.9394], ["O", 0.8442, 0.6755, 0.9619], ["O", 0.5259, 0.3043, 0.7823], ["O", 0.2125, 0.807, 0.9104], ["O", 0.4935, 0.505, 0.9663], ["O", 0.5785, 0.7776, 0.8777], ["O", 0.0244, 0.8897, 0.6488], ["O", 0.4922, 0.9637, 0.6101], ["Mg", 0.6369, 0.4955, 0.7973], ["O", 0.0332, 0.125, 0.6574], ["Mg", 0.0286, 0.6747, 0.9411], ["O", 0.9867, 0.4027, 0.8662], ["Mg", 0.3425, 0.6808, 0.7512], ["O", 0.7778, 0.4652, 0.8666], ["O", 0.286, 0.3672, 0.8633], ["P", 0.5549, 0.9148, 0.8832], ["O", 0.3996, 0.5875, 0.9099], ["P", 0.9636, 0.185, 0.6799], ["O", 0.6851, 0.3364, 0.6117], ["O", 0.3386, 0.6888, 0.6093], ["Mg", 0.8412, 0.3361, 0.9421], ["Mg", 0.3353, 0.5059, 0.9466], ["O", 0.0279, 0.4386, 0.7254], ["O", 0.4928, 0.4341, 0.8284], ["P", 0.8538, 0.1037, 0.8962], ["P", 0.1904, 0.9288, 0.8994], ["O", 0.8336, 0.1617, 0.6101], ["O", 0.8968, 0.2616, 0.666], ["O", 0.331, 0.1355, 0.8183], ["O", 0.3265, 0.8814, 0.8011], ["O", 0.0431, 0.9029, 0.9103], ["O", 0.7923, 0.8549, 0.7855], ["O", 0.5424, 0.7607, 0.763], ["O", 0.7624, 0.837, 0.7323], ["O", 0.453, 0.2662, 0.87], ["O", 0.7116, 0.0439, 0.876], ["P", 0.1297, 0.2484, 0.7875], ["P", 0.935, 0.4972, 0.8779], ["O", 0.3171, 0.0636, 0.7677], ["O", 0.9282, 0.9525, 0.8301], ["O", 0.8834, 0.3625, 0.77], ["O", 0.1833, 0.9443, 0.8673], ["P", 0.4836, 0.8244, 0.6239], ["Mg", 0.8359, 0.3157, 0.6312], ["O", 0.4777, 0.3486, 0.9199], ["O", 0.8149, 0.9788, 0.9164], ["O", 0.8766, 0.6941, 0.6124]]}, "structure_after_r2scan": {"lattice_angstrom": [[9.228, 5.328, 0.0], [-9.228, 5.328, 0.0], [0.0, 0.0, 47.527]], "sites_fractional": [["Si", 0.0009, 0.4936, 0.5781], ["Si", 0.1638, 0.8325, 0.5756], ["Si", 0.9963, 0.0007, 0.5753], ["Si", 0.1671, 0.3324, 0.5758], ["Si", 0.3306, 0.6665, 0.574], ["Si", 0.3334, 0.1707, 0.5764], ["Si", 0.4973, 0.4951, 0.5763], ["Si", 0.6575, 0.8292, 0.5759], ["Si", 0.5008, 0.9975, 0.5758], ["Si", 0.669, 0.3314, 0.579], ["Si", 0.8397, 0.6664, 0.5773], ["Si", 0.8311, 0.1627, 0.5776], ["C", 0.1635, 0.6653, 0.5634], ["C", 0.3328, 0.0008, 0.5651], ["C", 0.165, 0.1651, 0.5629], ["C", 0.3334, 0.5006, 0.5628], ["C", 0.4964, 0.8314, 0.5613], ["C", 0.5017, 0.3324, 0.5634], ["C", 0.6679, 0.6645, 0.5659], ["C", 0.8276, 0.9943, 0.5635], ["C", 0.665, 0.1643, 0.5636], ["C", 0.8357, 0.4996, 0.5645], ["C", 0.9994, 0.8345, 0.5631], ["C", 0.0002, 0.3298, 0.5634], ["Si", 0.1653, 0.6659, 0.5235], ["Si", 0.3336, 0.0007, 0.5239], ["Si", 0.1662, 0.1665, 0.5233], ["Si", 0.3331, 0.4999, 0.5232], ["Si", 0.4998, 0.8335, 0.5226], ["Si", 0.5008, 0.333, 0.5239], ["Si", 0.6672, 0.6659, 0.5242], ["Si", 0.8318, 0.999, 0.5237], ["Si", 0.6664, 0.1664, 0.5241], ["Si", 0.8338, 0.4996, 0.5244], ["Si", 0.9996, 0.8332, 0.5234], ["Si", 0.9999, 0.3326, 0.5239], ["C", 0.1667, 0.5, 0.5105], ["C", 0.3333, 0.8333, 0.5105], ["C", 0.1667, 1.0, 0.5105], ["C", 0.3333, 0.3333, 0.5105], ["C", 0.5, 0.6667, 0.5105], ["C", 0.5, 0.1667, 0.5105], ["C", 0.6667, 0.5, 0.5105], ["C", 0.8333, 0.8333, 0.5105], ["C", 0.6667, 1.0, 0.5105], ["C", 0.8333, 0.3333, 0.5105], ["C", 0.0, 0.6667, 0.5105], ["C", 0.0, 0.1667, 0.5105], ["Si", 0.1667, 0.5, 0.4706], ["Si", 0.3333, 0.8333, 0.4706], ["Si", 0.1667, 1.0, 0.4706], ["Si", 0.3333, 0.3333, 0.4706], ["Si", 0.5, 0.6667, 0.4706], ["Si", 0.5, 0.1667, 0.4706], ["Si", 0.6667, 0.5, 0.4706], ["Si", 0.8333, 0.8333, 0.4706], ["Si", 0.6667, 1.0, 0.4706], ["Si", 0.8333, 0.3333, 0.4706], ["Si", 0.0, 0.6667, 0.4706], ["Si", 0.0, 0.1667, 0.4706], ["C", 0.1667, 0.6667, 0.4574], ["C", 0.3333, 0.0, 0.4574], ["C", 0.1667, 0.1667, 0.4574], ["C", 0.3333, 0.5, 0.4574], ["C", 0.5, 0.8333, 0.4574], ["C", 0.5, 0.3333, 0.4574], ["C", 0.6667, 0.6667, 0.4574], ["C", 0.8333, 0.0, 0.4574], ["C", 0.6667, 0.1667, 0.4574], ["C", 0.8333, 0.5, 0.4574], ["C", 0.0, 0.8333, 0.4574], ["C", 0.0, 0.3333, 0.4574], ["Si", 0.1667, 0.6667, 0.4177], ["Si", 0.3333, 0.0, 0.4177], ["Si", 0.1667, 0.1667, 0.4177], ["Si", 0.3333, 0.5, 0.4177], ["Si", 0.5, 0.8333, 0.4177], ["Si", 0.5, 0.3333, 0.4177], ["Si", 0.6667, 0.6667, 0.4177], ["Si", 0.8333, 0.0, 0.4177], ["Si", 0.6667, 0.1667, 0.4177], ["Si", 0.8333, 0.5, 0.4177], ["Si", 0.0, 0.8333, 0.4177], ["Si", 0.0, 0.3333, 0.4177], ["C", 1.0, 0.5, 0.4045], ["C", 0.1667, 0.8333, 0.4045], ["C", 0.0, 0.0, 0.4045], ["C", 0.1667, 0.3333, 0.4045], ["C", 0.3333, 0.6667, 0.4045], ["C", 0.3333, 0.1667, 0.4045], ["C", 0.5, 0.5, 0.4045], ["C", 0.6667, 0.8333, 0.4045], ["C", 0.5, 1.0, 0.4045], ["C", 0.6667, 0.3333, 0.4045], ["C", 0.8333, 0.6667, 0.4045], ["C", 0.8333, 0.1667, 0.4045], ["Si", 1.0, 0.5, 0.3647], ["Si", 0.1667, 0.8333, 0.3647], ["Si", 0.0, 0.0, 0.3647], ["Si", 0.1667, 0.3333, 0.3647], ["Si", 0.3333, 0.6667, 0.3647], ["Si", 0.3333, 0.1667, 0.3647], ["Si", 0.5, 0.5, 0.3647], ["Si", 0.6667, 0.8333, 0.3647], ["Si", 0.5, 1.0, 0.3647], ["Si", 0.6667, 0.3333, 0.3647], ["Si", 0.8333, 0.6667, 0.3647], ["Si", 0.8333, 0.1667, 0.3647], ["C", 0.1667, 0.6667, 0.3514], ["C", 0.3333, 0.0, 0.3514], ["C", 0.1667, 0.1667, 0.3514], ["C", 0.3333, 0.5, 0.3514], ["C", 0.5, 0.8333, 0.3514], ["C", 0.5, 0.3333, 0.3514], ["C", 0.6667, 0.6667, 0.3514], ["C", 0.8333, 0.0, 0.3514], ["C", 0.6667, 0.1667, 0.3514], ["C", 0.8333, 0.5, 0.3514], ["C", 0.0, 0.8333, 0.3514], ["C", 0.0, 0.3333, 0.3514], ["H", 0.1667, 0.6667, 0.3289], ["H", 0.3333, 0.0, 0.3289], ["H", 0.1667, 0.1667, 0.3289], ["H", 0.3333, 0.5, 0.3289], ["H", 0.5, 0.8333, 0.3289], ["H", 0.5, 0.3333, 0.3289], ["H", 0.6667, 0.6667, 0.3289], ["H", 0.8333, 0.0, 0.3289], ["H", 0.6667, 0.1667, 0.3289], ["H", 0.8333, 0.5, 0.3289], ["H", 0.0, 0.8333, 0.3289], ["H", 0.0, 0.3333, 0.3289], ["Si", 0.0012, 0.5021, 0.999], ["Si", 0.1689, 0.8338, 0.9993], ["Si", 0.0011, 0.0046, 0.0022], ["Si", 0.166, 0.3334, 0.0033], ["Si", 0.333, 0.6695, 0.9995], ["Si", 0.3305, 0.1671, 0.0012], ["Si", 0.4994, 0.5018, 0.0005], ["Si", 0.6692, 0.834, 0.9996], ["Si", 0.5022, 0.0016, 0.9996], ["Si", 0.6703, 0.3366, 0.9984], ["Si", 0.8353, 0.6677, 0.9982], ["Si", 0.8314, 0.168, 0.9996], ["C", 0.1668, 0.6676, 0.0133], ["C", 0.334, 0.0018, 0.0126], ["C", 0.1667, 0.1679, 0.0153], ["C", 0.3326, 0.5018, 0.0135], ["C", 0.5015, 0.8339, 0.013], ["C", 0.5002, 0.3334, 0.0123], ["C", 0.669, 0.6671, 0.0127], ["C", 0.8342, 0.0025, 0.0135], ["C", 0.6666, 0.1694, 0.0131], ["C", 0.8352, 0.5029, 0.0127], ["C", 0.0009, 0.8356, 0.012], ["C", 0.9995, 0.3345, 0.013], ["Si", 0.1665, 0.6667, 0.0527], ["Si", 0.3337, 0.0002, 0.0526], ["Si", 0.1665, 0.1666, 0.0541], ["Si", 0.3333, 0.501, 0.0532], ["Si", 0.5002, 0.8332, 0.0526], ["Si", 0.5005, 0.333, 0.0525], ["Si", 0.6675, 0.6666, 0.0525], ["Si", 0.8331, 0.0004, 0.053], ["Si", 0.6665, 0.1673, 0.0526], ["Si", 0.8336, 0.5007, 0.0524], ["Si", 0.9996, 0.8329, 0.0525], ["Si", 0.9994, 0.3337, 0.0529], ["C", 0.1667, 0.5, 0.0661], ["C", 0.3333, 0.8333, 0.0661], ["C", 0.1667, 1.0, 0.0661], ["C", 0.3333, 0.3333, 0.0661], ["C", 0.5, 0.6667, 0.0661], ["C", 0.5, 0.1667, 0.0661], ["C", 0.6667, 0.5, 0.0661], ["C", 0.8333, 0.8333, 0.0661], ["C", 0.6667, 1.0, 0.0661], ["C", 0.8333, 0.3333, 0.0661], ["C", 0.0, 0.6667, 0.0661], ["C", 0.0, 0.1667, 0.0661], ["Si", 0.1667, 0.5, 0.106], ["Si", 0.3333, 0.8333, 0.106], ["Si", 0.1667, 1.0, 0.106], ["Si", 0.3333, 0.3333, 0.106], ["Si", 0.5, 0.6667, 0.106], ["Si", 0.5, 0.1667, 0.106], ["Si", 0.6667, 0.5, 0.106], ["Si", 0.8333, 0.8333, 0.106], ["Si", 0.6667, 1.0, 0.106], ["Si", 0.8333, 0.3333, 0.106], ["Si", 0.0, 0.6667, 0.106], ["Si", 0.0, 0.1667, 0.106], ["C", 0.1667, 0.6667, 0.1192], ["C", 0.3333, 0.0, 0.1192], ["C", 0.1667, 0.1667, 0.1192], ["C", 0.3333, 0.5, 0.1192], ["C", 0.5, 0.8333, 0.1192], ["C", 0.5, 0.3333, 0.1192], ["C", 0.6667, 0.6667, 0.1192], ["C", 0.8333, 0.0, 0.1192], ["C", 0.6667, 0.1667, 0.1192], ["C", 0.8333, 0.5, 0.1192], ["C", 0.0, 0.8333, 0.1192], ["C", 0.0, 0.3333, 0.1192], ["Si", 0.1667, 0.6667, 0.1589], ["Si", 0.3333, 0.0, 0.1589], ["Si", 0.1667, 0.1667, 0.1589], ["Si", 0.3333, 0.5, 0.1589], ["Si", 0.5, 0.8333, 0.1589], ["Si", 0.5, 0.3333, 0.1589], ["Si", 0.6667, 0.6667, 0.1589], ["Si", 0.8333, 0.0, 0.1589], ["Si", 0.6667, 0.1667, 0.1589], ["Si", 0.8333, 0.5, 0.1589], ["Si", 0.0, 0.8333, 0.1589], ["Si", 0.0, 0.3333, 0.1589], ["C", 1.0, 0.5, 0.1721], ["C", 0.1667, 0.8333, 0.1721], ["C", 0.0, 0.0, 0.1721], ["C", 0.1667, 0.3333, 0.1721], ["C", 0.3333, 0.6667, 0.1721], ["C", 0.3333, 0.1667, 0.1721], ["C", 0.5, 0.5, 0.1721], ["C", 0.6667, 0.8333, 0.1721], ["C", 0.5, 1.0, 0.1721], ["C", 0.6667, 0.3333, 0.1721], ["C", 0.8333, 0.6667, 0.1721], ["C", 0.8333, 0.1667, 0.1721], ["Si", 1.0, 0.5, 0.2119], ["Si", 0.1667, 0.8333, 0.2119], ["Si", 0.0, 0.0, 0.2119], ["Si", 0.1667, 0.3333, 0.2119], ["Si", 0.3333, 0.6667, 0.2119], ["Si", 0.3333, 0.1667, 0.2119], ["Si", 0.5, 0.5, 0.2119], ["Si", 0.6667, 0.8333, 0.2119], ["Si", 0.5, 1.0, 0.2119], ["Si", 0.6667, 0.3333, 0.2119], ["Si", 0.8333, 0.6667, 0.2119], ["Si", 0.8333, 0.1667, 0.2119], ["C", 0.1667, 0.6667, 0.2252], ["C", 0.3333, 0.0, 0.2252], ["C", 0.1667, 0.1667, 0.2252], ["C", 0.3333, 0.5, 0.2252], ["C", 0.5, 0.8333, 0.2252], ["C", 0.5, 0.3333, 0.2252], ["C", 0.6667, 0.6667, 0.2252], ["C", 0.8333, 0.0, 0.2252], ["C", 0.6667, 0.1667, 0.2252], ["C", 0.8333, 0.5, 0.2252], ["C", 0.0, 0.8333, 0.2252], ["C", 0.0, 0.3333, 0.2252], ["H", 0.1667, 0.6667, 0.2477], ["H", 0.3333, 0.0, 0.2477], ["H", 0.1667, 0.1667, 0.2477], ["H", 0.3333, 0.5, 0.2477], ["H", 0.5, 0.8333, 0.2477], ["H", 0.5, 0.3333, 0.2477], ["H", 0.6667, 0.6667, 0.2477], ["H", 0.8333, 0.0, 0.2477], ["H", 0.6667, 0.1667, 0.2477], ["H", 0.8333, 0.5, 0.2477], ["H", 0.0, 0.8333, 0.2477], ["H", 0.0, 0.3333, 0.2477], ["O", 0.1491, 0.8284, 0.6109], ["O", 0.6863, 0.5974, 0.7639], ["O", 0.1735, 0.8268, 0.9653], ["O", 0.0964, 0.2905, 0.7616], ["O", 0.3425, 0.8338, 0.7499], ["O", 0.9637, 0.1082, 0.8748], ["O", 0.8332, 0.7098, 0.8666], ["O", 0.8229, 0.1683, 0.9657], ["O", 0.0219, 0.6391, 0.8598], ["P", 0.4769, 0.2177, 0.9046], ["Mg", 0.974, 0.9209, 0.8695], ["O", 0.9991, 0.0111, 0.61], ["O", 0.8277, 0.5824, 0.8201], ["O", 0.8692, 0.2271, 0.9096], ["O", 0.2913, 0.5086, 0.7207], ["Mg", 0.3472, 0.8399, 0.9437], ["O", 0.2926, 0.1628, 0.9662], ["P", 0.542, 0.6272, 0.8972], ["P", 0.3338, 0.3364, 0.6248], ["O", 0.5032, 0.993, 0.9657], ["O", 0.1448, 0.5115, 0.6787], ["O", 0.0338, 0.6617, 0.6517], ["Mg", 0.0996, 0.2922, 0.8549], ["P", 0.3814, 0.9265, 0.7757], ["Mg", 0.636, 0.4882, 0.9445], ["O", 0.1609, 0.5451, 0.7717], ["O", 0.8479, 0.0367, 0.6977], ["O", 0.8157, 0.0625, 0.8079], ["O", 0.2875, 0.2499, 0.7795], ["P", 0.8781, 0.9902, 0.7295], ["O", 0.6647, 0.6615, 0.9175], ["Mg", 0.3197, 0.9436, 0.8382], ["O", 0.1262, 0.2914, 0.8141], ["O", 0.7869, 0.8873, 0.6468], ["P", 0.0163, 0.7564, 0.6316], ["O", 0.6843, 0.3529, 0.9642], ["O", 0.1725, 0.3149, 0.9674], ["O", 0.1981, 0.3388, 0.6105], ["P", 0.0399, 0.4079, 0.7607], ["O", 0.0919, 0.2726, 0.6978], ["O", 0.0329, 0.0593, 0.7864], ["O", 0.0217, 0.0342, 0.9661], ["P", 0.152, 0.442, 0.7052], ["O", 0.3299, 0.198, 0.6111], ["O", 0.159, 0.1912, 0.923], ["P", 0.8598, 0.6058, 0.8506], ["O", 0.4697, 0.4714, 0.6108], ["O", 0.9489, 0.518, 0.9101], ["O", 0.5976, 0.1894, 0.9086], ["P", 0.4447, 0.3784, 0.8579], ["O", 0.6058, 0.8082, 0.6097], ["Mg", 0.669, 0.9965, 0.9458], ["O", 0.689, 0.8454, 0.9658], ["O", 0.3288, 0.6652, 0.9651], ["P", 0.6868, 0.7367, 0.7611], ["O", 0.5487, 0.5205, 0.8755], ["P", 0.3825, 0.1748, 0.7893], ["P", 0.885, 0.9719, 0.8048], ["Mg", 0.168, 0.5903, 0.6419], ["O", 0.0255, 0.0154, 0.7295], ["O", 0.5423, 0.0222, 0.7807], ["O", 0.5155, 0.8914, 0.9147], ["O", 0.8213, 0.0635, 0.7481], ["P", 0.9393, 0.9687, 0.6404], ["O", 0.3248, 0.0686, 0.9104], ["P", 0.1618, 0.1713, 0.9532], ["O", 0.0144, 0.484, 0.6119], ["O", 0.9969, 0.4993, 0.9648], ["O", 0.4416, 0.8972, 0.8634], ["O", 0.4526, 0.8026, 0.654], ["Mg", 0.7432, 0.1326, 0.7769], ["O", 0.3317, 0.3414, 0.6552], ["Mg", 0.8317, 0.8327, 0.9402], ["O", 0.8413, 0.6721, 0.9626], ["O", 0.5351, 0.2859, 0.7826], ["O", 0.2084, 0.7997, 0.9114], ["O", 0.4917, 0.5021, 0.9666], ["O", 0.5745, 0.7623, 0.8776], ["O", 0.0214, 0.8831, 0.6492], ["O", 0.4899, 0.9617, 0.6106], ["Mg", 0.6503, 0.4779, 0.7977], ["O", 0.0258, 0.1147, 0.6574], ["Mg", 0.0257, 0.67, 0.9421], ["O", 0.0246, 0.4109, 0.8689], ["Mg", 0.3479, 0.6582, 0.7512], ["O", 0.7971, 0.4482, 0.8664], ["O", 0.2925, 0.3404, 0.8627], ["P", 0.5473, 0.8968, 0.8836], ["O", 0.3944, 0.5698, 0.9094], ["P", 0.9539, 0.1703, 0.6801], ["O", 0.6824, 0.3321, 0.6121], ["O", 0.3364, 0.6861, 0.6096], ["Mg", 0.8411, 0.3311, 0.9422], ["Mg", 0.3337, 0.5041, 0.9471], ["O", 0.0265, 0.4205, 0.7269], ["O", 0.5094, 0.4173, 0.8293], ["P", 0.8472, 0.0932, 0.8956], ["P", 0.1865, 0.9212, 0.9002], ["O", 0.8325, 0.1582, 0.6106], ["O", 0.8833, 0.2452, 0.6672], ["O", 0.3404, 0.1198, 0.8188], ["O", 0.3039, 0.8493, 0.8025], ["O", 0.0389, 0.8949, 0.9111], ["O", 0.7954, 0.8365, 0.7854], ["O", 0.5438, 0.7281, 0.7642], ["O", 0.7619, 0.8177, 0.7323], ["O", 0.4681, 0.2539, 0.8715], ["O", 0.7019, 0.0293, 0.8762], ["P", 0.136, 0.2263, 0.7874], ["P", 0.9561, 0.4934, 0.8789], ["O", 0.3265, 0.0437, 0.7685], ["O", 0.9311, 0.9265, 0.8302], ["O", 0.8918, 0.3414, 0.7728], ["O", 0.18, 0.9367, 0.8681], ["P", 0.481, 0.822, 0.624], ["Mg", 0.8315, 0.3101, 0.6318], ["O", 0.479, 0.3386, 0.9208], ["O", 0.8112, 0.9723, 0.9166], ["O", 0.8766, 0.6885, 0.6128]]}, "definitions": "The barrier for holes is the channel's valence edge less the insulator's, and that for electrons is the insulator's conduction edge less the channel's. By our own rule, the glass's valence edge passes over one filled level for every 20 anions, which in oxides usually puts it 0.2 to 0.7 eV under the highest, and with nitrogen can put it further. Its conduction edge passes over up to as many empty levels that are spread over fewer than ten atoms.", "run_times": ["r²SCAN and HSE06 on the channel's crystal (8 atoms): 8 s on 16 vCPUs (Intel Xeon).", "melt, quench and vibrations of the glass with PET-MAD, 6 runs (116 atoms): 1,755 to 2,218 s each on 4 vCPUs (AMD EPYC).", "r²SCAN relaxation of the glass in the DFT code, 6 runs (116 atoms): 198 to 965 s each on 16 vCPUs (AMD EPYC, Intel Xeon).", "levels of the glass in the DFT code, once with HSE06 and twice with dielectric-dependent PBE0, 6 runs (116 atoms): 274 to 875 s each on 16 vCPUs (AMD EPYC, Intel Xeon).", "melt and quench of the insulator on the channel with PET-MAD, 10 runs (287 atoms): 833 to 3,033 s each on 16 vCPUs (AMD EPYC, Intel Xeon).", "r²SCAN relaxation of the stack in the DFT code, 10 runs (383 atoms): 229 to 535 s each on 16 vCPUs (AMD EPYC, Intel Xeon)."]}